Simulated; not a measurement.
{"formula": "MnGa2I8", "space_group": "C2/m", "property": "band gap", "method": {"name": "HSE06, without phonons or spin–orbit coupling, but for the values that name the coupling", "program": "dft", "known_error": "We have no test on such magnets, and in our tests on 44 magnetic insulators of 3d metals HSE06 missed the measured gap by 0.7 eV on average."}, "notes": ["Whether the gap is direct is judged in the zone of the magnetic cell, which is twice as large as the crystal's primitive cell and folds its bands.", "Excitations within a partly filled d shell can absorb light far below this gap.", "That is with the moments along c, and is only an estimate, since a magnet's band edges may be other states in the two methods.", "The remaining notes are on the crystal's structure and ground state.", "r²SCAN+U+rVV10 can choose the wrong magnetic order, or give one to a crystal that really has none."], "caution": "The crystal's structure or ground state is in some doubt; see the notes after the results.", "values": {"band_gap_eV": 2.74, "gap_type": "indirect", "least_direct_gap_eV": 2.8, "band_gap_with_spin_orbit_eV": 2.47, "sizes_of_the_largest_moments_within_atomic_spheres_μB": {"Mn": 4.62}}, "structure": {"cell": {"a": 14.49, "b": 8.666, "c": 6.838, "beta": 91.9}, "sites": [["Mn", "2a", 0, 0, 0], ["Ga", "4i", 0.1745, 0, 0.6169], ["I", "4i", 0.1751, 0, 0.2418], ["I", "4i", 0.3402, 0, 0.7383], ["I", "8j", 0.083, 0.2311, 0.7559]], "relaxed_in": "r²SCAN+U+rVV10 (U = 1.7 eV on Mn)", "starting_structure": "a calculated one from the Alexandria database"}, "ground_state": {"method": "r²SCAN+U+rVV10", "program": "dft", "energy_above_hull_meV_per_atom": 6, "band_gap_eV": 2.11, "band_gap_with_spin_orbit_eV": 1.84, "magnetic_order": "antiferromagnetic"}, "notes_on_the_results": {"notes": ["The gap with spin–orbit coupling is HSE06's, less the 0.27 eV that the coupling takes from the gap in r²SCAN+U+rVV10 on this structure.", "The remaining notes are on the crystal's structure and ground state.", "The crystal's relaxation moved far from the starting structure.", "The ground state's band edges weren't searched for again with spin–orbit coupling, so its gap with that may be too wide."]}, "run_times": {"this_property": ["HSE06 single point with band energies (22 atoms, 12 k-points, bands at 5 k-points, spin-polarised): 83 s on 32 vCPUs (Intel Xeon)."]}}